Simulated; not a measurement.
{"formula": "NiAlS2", "space_group": "I2_12_12_1", "property": "lattice thermal conductivity", "of": {"temperature_K": 300}, "method": {"name": "the phonons' Boltzmann equation with three-phonon, four-phonon and isotope scattering but none by spins, and wave-like tunnelling between branches, on forces from r²SCAN", "program": "The DFT code, phono3py 4.13 and FourPhonon 1.3, with our own scripts for the force constants", "known_error": "In our test of r²SCAN near 300 K on 44 crystals that are bonded in three dimensions, it lay typically 13% above single crystals' measured values and 50% above polycrystals', and one in ten was off by a factor of 2. None of those was a metal or a magnet, or held hydrogen."}, "notes": ["The crystal is taken as perfectly ordered, and any mixing of its elements on one kind of site, as in a solid solution, would usually lower the conductivity, and greatly if their masses differ widely.", "The conductivity is a mean over directions, for the perfect lattice as it is at 0 K, whether or not that survives to this temperature.", "The force constants were fitted to the forces in 86 randomly displaced supercells, without the long-range forces of Born charges, for which the crystal's gap in r²SCAN is too narrow.", "The strongest bonds set the cubic forces' share, which says little of a loosely held atom.", "The carriers' medians are weighted by the heat that each mode carries, and that of the free path needn't be the product of the other two. These medians follow whichever modes still carry the heat, so more scattering can raise them.", "Branches are counted from the lowest at each wavevector.", "The phonons' mesh has 1,210 wavevectors, and a listed mode's share of the heat is that of all its equivalent wavevectors together. The modes nearest Γ also stand for the longer waves that the mesh misses, so their shares, and those of the lowest frequencies, depend on the mesh.", "Tunnelling between branches is in the conductivity, and is left out of the shares of the heat and of the medians.", "An element's sites are numbered in the order in which the structure lists them.", "The heat capacity and the diffusivity too are the vibrations' alone.", "Wavevectors q are in the reciprocal axes of the conventional cell.", "The remaining notes are on the crystal's structure and ground state.", "r²SCAN's large moments can open a gap in a chalcogenide or pnictide of Fe, Co or Ni that is really a metal, as FeSe is, though a real gap may also be over twice as wide.", "r²SCAN can choose the wrong magnetic order, or give one to a crystal that really has none."], "values": {"conductivity_W_per_m_K": 3.9, "conductivity_by_axis_W_per_m_K": {"a": 4.4, "b": 3.4, "c": 3.7}, "isotopically_pure_conductivity_W_per_m_K": 3.9, "conductivity_in_100_nm_grains_W_per_m_K": 2.3, "conductivity_by_axis_within_one_100_nm_grain_W_per_m_K": {"a": 2.4, "b": 2.2, "c": 2.2}, "frequency_below_which_heat_is_carried_in_100_nm_grains_cm-1": {"50%": 61, "90%": 145}, "percent_of_heat_by_the_lowest_three_branches_in_100_nm_grains": 72, "lattice_thermal_diffusivity_mm2_per_s": 1.9, "isochoric_heat_capacity_MJ_per_m3_K": 2.01, "heat_carriers": {"median_free_path_nm": 58, "median_speed_km_per_s": 2.9, "median_lifetime_ps": 18, "percent_of_heat_capacity_that_carries_half_the_heat": 0.41}, "frequency_below_which_heat_is_carried_cm-1": {"50%": 45, "90%": 114}, "percent_of_heat_by_frequency_cm-1": {"0 to 40": 43, "40 to 60": 25, "60 to 80": 12, "80 to 100": 8, "100 to 120": 4, "120 to 140": 3, "140 to 160": 2, "over 160": 5}, "percent_of_heat_by_branch": {"1": 32, "2": 28, "3": 23, "4": 5, "5": 2, "6": 2, "7 to 24": 8}, "modes_that_carry_the_most_heat": [{"branch": 3, "at": "q = (0, 0, 1/5)", "equivalent_wavevectors": 2, "frequency_cm-1": 38, "speed_km_per_s": 5.7, "lifetime_ps": 67, "percent_of_heat": 5.7}, {"branch": 3, "at": "q = (1/11, 0, 0)", "equivalent_wavevectors": 2, "frequency_cm-1": 34, "speed_km_per_s": 5.6, "lifetime_ps": 53, "percent_of_heat": 3.8}, {"branch": 2, "at": "q = (1/11, 0, 0)", "equivalent_wavevectors": 2, "frequency_cm-1": 24, "speed_km_per_s": 3.8, "lifetime_ps": 110, "percent_of_heat": 3.7}, {"branch": 3, "at": "q = (0, 1/11, 0)", "equivalent_wavevectors": 2, "frequency_cm-1": 34, "speed_km_per_s": 6.0, "lifetime_ps": 39, "percent_of_heat": 3.0}, {"branch": 1, "at": "q = (1/11, 0, 0)", "equivalent_wavevectors": 2, "frequency_cm-1": 23, "speed_km_per_s": 3.8, "lifetime_ps": 84, "percent_of_heat": 2.9}, {"branch": 1, "at": "q = (1/11, 0, 1/5)", "equivalent_wavevectors": 4, "frequency_cm-1": 22, "speed_km_per_s": 2.5, "lifetime_ps": 93, "percent_of_heat": 2.5}, {"branch": 1, "at": "q = (0, 1/11, 1/5)", "equivalent_wavevectors": 4, "frequency_cm-1": 24, "speed_km_per_s": 2.7, "lifetime_ps": 78, "percent_of_heat": 2.4}, {"branch": 3, "at": "q = (1/11, 1/11, 0)", "equivalent_wavevectors": 4, "frequency_cm-1": 52, "speed_km_per_s": 5.9, "lifetime_ps": 16, "percent_of_heat": 2.3}], "heat_capacity_weighted_anharmonic_linewidth_percent_of_frequency": 2.1, "cubic_forces_at_classical_thermal_displacements_percent_of_harmonic": 20, "four_phonon_percent_of_heat_carrying_phonons_scattering": 10, "tunnelling_percent_of_conductivity": 3}, "structure": {"cell": {"a": 5.114, "b": 5.395, "c": 10.299}, "sites": [["Ni", "4c", 0, 0.25, 0.112], ["Al", "4c", 0, 0.25, 0.6289], ["S", "4a", 0.7606, 0, 0.25], ["S", "4b", 0.25, 0.9901, 0]], "relaxed_in": "r²SCAN", "starting_structure": "a calculated one from the Alexandria database"}, "ground_state": {"method": "r²SCAN", "program": "dft", "energy_above_hull_meV_per_atom": 52, "magnetic_order": "ferromagnetic"}, "notes_on_the_results": {"notes": ["The forces are those of the ferromagnetic state that was calculated, at 0 K. Its spins then have less symmetry than the crystal, so the fit averages the force constants over their domains, and misses the harmonic forces by 2.5%. Heat that the spins carry is left out, and so is their scattering of phonons. That scattering would lower the lattice's part, above all where the spins are disordered. In our test at 300 K, MnF₂, MnO and MnTe, and NiO and Fe₂O₃ with a U, came out at 0.7 to 1.4 times their measured conductivities, but Cr₂O₃ at 3.4 times.", "The conductivity would be 12% higher without four-phonon scattering, and unchanged in the relaxation-time approximation.", "Our own correction for the longest sound waves, which phono3py's mesh samples poorly, gives 17% of the conductivity.", "The grains' walls are taken to scatter every phonon. The conductivity in grains includes 0.13 W/(m K) of tunnelling, which was calculated again with the walls' scattering added to the modes' widths. The values by axis within one grain include tunnelling.", "Tunnelling isn't calculated again for the mean values without four-phonon scattering and with one isotope of each element, but is held at 0.13 W/(m K).", "By the fitted force constants, the lowest optical mode at Γ is 71 cm⁻¹, with 77% of its kinetic energy on Ni and 19% on S (10% on S2); and the lowest mode of the waves that double the cell, at q = (1/2, 1/2, 0), is 69 cm⁻¹, with 76% of its kinetic energy on Ni and 20% on S (16% on S1). A mode can be low because its atoms are heavy, so these shares needn't show which atom is held most loosely.", "A separate calculation of its harmonic spectrum, by frozen waves, found no imaginary mode at its own wavevectors.", "The remaining notes are on the crystal's structure and ground state.", "The crystal's relaxation began in space group I-42d with 8 atoms in the primitive cell, and didn't keep that symmetry."]}, "run_times": {"this_property": ["Drawing of randomly displaced supercells: 2 s on 4 vCPUs (Intel Xeon).", "r²SCAN single point, 90 runs (spin-polarised): from 31 s (48 atoms, 16 k-points) to 6.6 min (48 atoms, 4×4×4 k-mesh) on 16 vCPUs, summing to 3.1 h.", "phono3py and FourPhonon, phonon Boltzmann transport with three-phonon scattering and randomly sampled four-phonon processes, after a fit of force constants to given forces (8 atoms, 1,210 three-phonon q-points): 4.2 min on 16 vCPUs (AMD EPYC).", "Together these used 51 vCPU-hours."]}}